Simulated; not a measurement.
{"material": "amorphous Hf₀.₆Mg₀.₄O₁.₆ on Si", "family": "amorphous insulators on silicon, germanium and other cubic channels", "design": {"channel": "Si", "host": "Hf", "guest": "Mg", "share": 0.4, "nitrogen": 0}, "what": "one periodic stack of amorphous Hf₀.₆Mg₀.₄O₁.₆ and Si(001), with two interfaces", "formula": "Hf27Mg18O88Si88", "method": "A stack is periodic, with two abrupt interfaces on Si(001), and has no native oxide, interlayer, hydrogen or fixed charge. The insulator has just enough extra anions to take the electrons of the faces' cut bonds. The insulator was melted and quenched between the faces by the learned potential PET-MAD, with every mass set to 25 u, under restraints that keep the channel whole, its back bonds free of anions, the anions apart and the film unpolarised. Then r²SCAN relaxed it for up to about eight steps at one k-point, with the channel's inner planes held, and lined up the two sides by the potentials at their atoms. The insulator's edges are medians over 6 cells of the glass alone, which PET-MAD quenched and r²SCAN relaxed. They are from PBE0 with 1/ε∞ of exact exchange, in one snapshot of PET-MAD's zero-point and 300 K vibrations. The channel's edges are HSE06's at r²SCAN's lattice, with the valence edge raised as spin–orbit coupling raises r²SCAN's. The code is our DFT code, but for the channel's lattice and spin–orbit shift and the glass's ε∞, which are VASP's.", "check_against_measurements": {"summary": "This method failed its check, against internal photoemission from one group on 12 channels and photoemission from seven groups on silicon. Between channels, a change in the insulator's conduction edge over the channel's valence edge was 0.68 eV off (root mean square), where 0.5 was allowed and predicting no change gives 0.70. A change of insulator was 0.69 eV off for electrons, against 0.64, and 0.87 for holes, against 0.92. Without silica, both were about twice as far off as predicting no change. Against internal photoemission, the conduction edges of insulators other than silica lay 0.5 eV too low on silicon, on average, and 0.5 eV too high on germanium. Barriers for holes were 0.7 eV too high on average, and Al₂O₃'s and HfO₂'s on silicon 0.9 to 2.3 eV too high. Nine of the alloy channels weren't compared, SiGe among them. The channel's gap, which the barrier for electrons subtracts, is unchecked, as are the density, the permittivity and the bonds.", "properties": {}}, "caveats": ["The potential feels no long-range field, and it sets where the ions near the interface end up, and so the interface's dipole. Melting eight pairs again in r²SCAN moved their mean barriers by up to 0.7 eV, and the standard errors leave that out.", "A stack has a gap if r²SCAN gives it over 0.3 eV at its one k-point. The others are averaged in, and the mean is unsound if they are the majority.", "By our own rule, a cell is partly crystallised if its cations' strongest Bragg peak is over half a perfect crystal's. Glassy ones have 0.15 to 0.4 of it, and some lie between.", "The hybrid's gaps of these glasses can miss those of real films by about 2 eV either way. Silica's is 9.9 eV against a measured 8.9 (Afanas'ev and Stesmans, 2000)."], "against_photoemission": "This very pair wasn't compared. In the check's HfO₂ on Si, the insulator's conduction edge over the channel's valence edge is 0.65 eV below the median of 3 series of measurements (whose values span 0.1 eV), and the barrier for holes is 1.12 eV above the median of 6 series of measurements (whose values span 0.6 eV). In the check's Hf₀.₇Si₀.₃O₂ on Si, the insulator's conduction edge over the channel's valence edge is 0.37 eV below the median of 2 series of measurements (whose values span 0.5 eV), and the barrier for holes is 1.20 eV above the median of 2 series of measurements (whose values span 0.6 eV). In the check's Hf₀.₉Si₀.₁O₂ on Si, the insulator's conduction edge over the channel's valence edge is 0.25 eV below one group's measured value, and the barrier for holes is 0.63 eV above one group's measured value. This design may miss by another amount.", "this_stack": {"electron_barrier_ev": 1.805, "hole_barrier_ev": 3.314, "r2scan_gap_at_one_k_point_ev": 1.039}, "mean_of_all_stacks": {"electron_barrier_ev": 1.627, "hole_barrier_ev": 3.495, "percent_with_a_gap": 100.0}, "partly_crystallised": false, "strongest_bragg_peak_of_the_cations": 0.218, "mean_atom_of_the_channel_faces": {"bonds_to_insulator_anions": 2.0, "bonds_to_insulator_cations": 0.0, "bonds_along_the_face": 0.0, "share_with_under_four_bonds": 0.0}, "largest_force_left_ev_angstrom": 0.123, "quench_ps": 13.8, "structure_from_learned_potential": {"lattice_angstrom": [[10.88, 0.0, 0.0], [0.0, 10.88, 0.0], [0.0, 0.0, 30.814]], "sites_fractional": [["Si", 0.973, 0.9815, 0.4478], ["Si", 0.2588, 0.2754, 0.4394], ["Si", 0.9701, 0.4895, 0.4348], ["Si", 0.2619, 0.7796, 0.4474], ["Si", 0.4827, 0.9791, 0.4454], ["Si", 0.7695, 0.2735, 0.4488], ["Si", 0.4738, 0.4752, 0.4386], ["Si", 0.7547, 0.7837, 0.4501], ["Si", 0.1203, 0.3811, 0.3935], ["Si", 0.3733, 0.1247, 0.4014], ["Si", 0.1191, 0.8788, 0.4011], ["Si", 0.3667, 0.6302, 0.4007], ["Si", 0.6253, 0.3694, 0.3994], ["Si", 0.8704, 0.1265, 0.4022], ["Si", 0.6228, 0.8791, 0.3988], ["Si", 0.8567, 0.6378, 0.4], ["Si", 0.9967, 0.2447, 0.3539], ["Si", 0.2467, 0.001, 0.3554], ["Si", 0.9977, 0.7505, 0.3555], ["Si", 0.2511, 0.5055, 0.3526], ["Si", 0.4993, 0.2464, 0.3547], ["Si", 0.7497, 0.003, 0.3548], ["Si", 0.4994, 0.7485, 0.355], ["Si", 0.7452, 0.5012, 0.3544], ["Si", 0.125, 0.125, 0.3089], ["Si", 0.375, 0.375, 0.3089], ["Si", 0.125, 0.625, 0.3089], ["Si", 0.375, 0.875, 0.3089], ["Si", 0.625, 0.125, 0.3089], ["Si", 0.875, 0.375, 0.3089], ["Si", 0.625, 0.625, 0.3089], ["Si", 0.875, 0.875, 0.3089], ["Si", 0.0, 0.0, 0.2648], ["Si", 0.25, 0.25, 0.2648], ["Si", 0.0, 0.5, 0.2648], ["Si", 0.25, 0.75, 0.2648], ["Si", 0.5, 0.0, 0.2648], ["Si", 0.75, 0.25, 0.2648], ["Si", 0.5, 0.5, 0.2648], ["Si", 0.75, 0.75, 0.2648], ["Si", 0.125, 0.375, 0.2207], ["Si", 0.375, 0.125, 0.2207], ["Si", 0.125, 0.875, 0.2207], ["Si", 0.375, 0.625, 0.2207], ["Si", 0.625, 0.375, 0.2207], ["Si", 0.875, 0.125, 0.2207], ["Si", 0.625, 0.875, 0.2207], ["Si", 0.875, 0.625, 0.2207], ["Si", 0.0, 0.25, 0.1765], ["Si", 0.25, 0.0, 0.1765], ["Si", 0.0, 0.75, 0.1765], ["Si", 0.25, 0.5, 0.1765], ["Si", 0.5, 0.25, 0.1765], ["Si", 0.75, 0.0, 0.1765], ["Si", 0.5, 0.75, 0.1765], ["Si", 0.75, 0.5, 0.1765], ["Si", 0.125, 0.125, 0.1324], ["Si", 0.375, 0.375, 0.1324], ["Si", 0.125, 0.625, 0.1324], ["Si", 0.375, 0.875, 0.1324], ["Si", 0.625, 0.125, 0.1324], ["Si", 0.875, 0.375, 0.1324], ["Si", 0.625, 0.625, 0.1324], ["Si", 0.875, 0.875, 0.1324], ["Si", 0.0053, 0.9898, 0.0883], ["Si", 0.2466, 0.2557, 0.0895], ["Si", 0.9991, 0.4992, 0.0868], ["Si", 0.2547, 0.746, 0.0863], ["Si", 0.5022, 0.9942, 0.0887], ["Si", 0.7567, 0.2492, 0.0894], ["Si", 0.507, 0.4941, 0.087], ["Si", 0.7507, 0.7522, 0.0871], ["Si", 0.118, 0.3678, 0.0419], ["Si", 0.3811, 0.1332, 0.0505], ["Si", 0.1305, 0.8705, 0.0405], ["Si", 0.378, 0.6131, 0.0422], ["Si", 0.6486, 0.3794, 0.0428], ["Si", 0.8758, 0.1149, 0.0479], ["Si", 0.6205, 0.868, 0.041], ["Si", 0.882, 0.6337, 0.0427], ["Si", 0.0167, 0.2089, 0.0015], ["Si", 0.2442, 0.0283, 0.0069], ["Si", 0.0248, 0.7251, 0.9936], ["Si", 0.2292, 0.5078, 0.9994], ["Si", 0.5288, 0.2341, 0.0082], ["Si", 0.7268, 0.0225, 0.0031], ["Si", 0.5243, 0.7115, 0.9974], ["Si", 0.7547, 0.5273, 0.9949], ["Mg", 0.0008, 0.1859, 0.7723], ["O", 0.4884, 0.7609, 0.5493], ["O", 0.7019, 0.639, 0.8869], ["O", 0.472, 0.7443, 0.9487], ["Mg", 0.8182, 0.1064, 0.7116], ["Hf", 0.8583, 0.0892, 0.9092], ["Hf", 0.181, 0.1293, 0.8639], ["O", 0.522, 0.5109, 0.4866], ["O", 0.9501, 0.6031, 0.7589], ["Hf", 0.8618, 0.949, 0.6163], ["O", 0.4922, 0.5209, 0.5744], ["O", 0.8498, 0.0834, 0.7773], ["O", 0.0093, 0.1043, 0.7123], ["O", 0.4942, 0.0025, 0.5955], ["O", 0.0237, 0.0351, 0.4939], ["O", 0.2042, 0.7512, 0.4934], ["O", 0.724, 0.8762, 0.5845], ["Hf", 0.389, 0.091, 0.7564], ["Mg", 0.5788, 0.9385, 0.6545], ["Hf", 0.6699, 0.2092, 0.8387], ["O", 0.945, 0.2274, 0.9556], ["O", 0.6715, 0.5352, 0.7486], ["O", 0.2183, 0.0449, 0.6459], ["O", 0.2541, 0.7746, 0.5937], ["O", 0.6978, 0.8402, 0.8009], ["O", 0.2744, 0.2461, 0.8972], ["O", 0.2672, 0.4653, 0.9503], ["O", 0.5456, 0.2917, 0.8753], ["O", 0.4348, 0.4211, 0.7639], ["Hf", 0.413, 0.3528, 0.9108], ["O", 0.2325, 0.9683, 0.7437], ["O", 0.2412, 0.7338, 0.7824], ["O", 0.2386, 0.5148, 0.7307], ["O", 0.9691, 0.8541, 0.6642], ["Mg", 0.904, 0.3673, 0.9205], ["O", 0.3785, 0.2774, 0.6449], ["O", 0.4219, 0.9112, 0.7835], ["O", 0.0385, 0.9301, 0.5826], ["O", 0.8313, 0.51, 0.9487], ["O", 0.2383, 0.0336, 0.5516], ["Hf", 0.3558, 0.8345, 0.7237], ["O", 0.2291, 0.7437, 0.914], ["O", 0.9581, 0.2867, 0.6565], ["O", 0.7054, 0.3229, 0.6028], ["O", 0.7151, 0.7471, 0.7123], ["Mg", 0.1952, 0.6149, 0.6753], ["O", 0.4953, 0.8542, 0.8747], ["O", 0.7557, 0.0364, 0.8574], ["O", 0.6206, 0.1248, 0.9908], ["O", 0.0215, 0.5932, 0.6775], ["Mg", 0.7985, 0.2461, 0.5533], ["O", 0.0349, 0.534, 0.4801], ["O", 0.7273, 0.2368, 0.4965], ["O", 0.3656, 0.3745, 0.4584], ["Hf", 0.3473, 0.5782, 0.7816], ["O", 0.2154, 0.7891, 0.6852], ["O", 0.5474, 0.0073, 0.4923], ["O", 0.4031, 0.5361, 0.891], ["O", 0.5405, 0.438, 0.6801], ["Hf", 0.1209, 0.1941, 0.6703], ["O", 0.3142, 0.5434, 0.6359], ["O", 0.2433, 0.2155, 0.7248], ["Mg", 0.186, 0.8548, 0.5422], ["O", 0.055, 0.4531, 0.8982], ["Mg", 0.2469, 0.9134, 0.8057], ["Hf", 0.8565, 0.9213, 0.8071], ["Hf", 0.8987, 0.7077, 0.7036], ["Hf", 0.3453, 0.359, 0.7056], ["O", 0.7425, 0.2776, 0.7054], ["O", 0.2205, 0.4959, 0.8312], ["O", 0.8014, 0.2527, 0.8882], ["Hf", 0.2588, 0.382, 0.6071], ["Mg", 0.8236, 0.4825, 0.7814], ["O", 0.8834, 0.5027, 0.843], ["Mg", 0.5295, 0.3644, 0.6121], ["Mg", 0.619, 0.705, 0.7714], ["O", 0.1346, 0.12, 0.9903], ["O", 0.0668, 0.6663, 0.8597], ["O", 0.7496, 0.0079, 0.6638], ["O", 0.0617, 0.9001, 0.8219], ["O", 0.6853, 0.7533, 0.4957], ["O", 0.7924, 0.9897, 0.9574], ["O", 0.2265, 0.456, 0.5476], ["Hf", 0.605, 0.3564, 0.7422], ["Hf", 0.3601, 0.8721, 0.9183], ["O", 0.4574, 0.9714, 0.7015], ["O", 0.4673, 0.3054, 0.9679], ["Mg", 0.0582, 0.7243, 0.7908], ["Hf", 0.8024, 0.3699, 0.6541], ["Hf", 0.0701, 0.8461, 0.8848], ["O", 0.1568, 0.2247, 0.5988], ["O", 0.7753, 0.5532, 0.6641], ["Hf", 0.6091, 0.616, 0.6861], ["O", 0.4608, 0.6746, 0.7331], ["O", 0.6341, 0.6141, 0.9854], ["Hf", 0.5825, 0.9109, 0.5459], ["O", 0.0293, 0.0318, 0.8978], ["O", 0.3752, 0.8779, 0.4558], ["Mg", 0.5864, 0.6269, 0.5246], ["O", 0.4809, 0.2258, 0.7247], ["O", 0.4993, 0.6423, 0.8173], ["O", 0.8676, 0.8791, 0.4615], ["O", 0.3265, 0.9846, 0.9656], ["Hf", 0.0472, 0.4184, 0.8298], ["O", 0.8818, 0.3769, 0.4537], ["O", 0.9894, 0.3679, 0.7692], ["O", 0.127, 0.6153, 0.9886], ["Mg", 0.0726, 0.9316, 0.7166], ["Hf", 0.2058, 0.5646, 0.8951], ["Mg", 0.407, 0.4151, 0.5246], ["O", 0.9483, 0.8382, 0.7523], ["Hf", 0.0927, 0.3893, 0.5116], ["Hf", 0.5316, 0.6697, 0.8787], ["O", 0.9758, 0.2871, 0.5417], ["Hf", 0.404, 0.6764, 0.6009], ["O", 0.1743, 0.3764, 0.6689], ["O", 0.2425, 0.9475, 0.8746], ["O", 0.5188, 0.7422, 0.6465], ["Mg", 0.1476, 0.8712, 0.6321], ["Mg", 0.0557, 0.4699, 0.7217], ["O", 0.1822, 0.2501, 0.4847], ["O", 0.0504, 0.2352, 0.8364], ["Hf", 0.881, 0.6351, 0.8908], ["O", 0.9815, 0.7489, 0.9426], ["O", 0.7131, 0.3344, 0.7953], ["O", 0.3941, 0.2797, 0.5683], ["O", 0.8856, 0.8124, 0.8681], ["Hf", 0.0534, 0.1029, 0.5528], ["O", 0.2748, 0.1106, 0.8109], ["O", 0.5456, 0.1153, 0.803], ["Hf", 0.3369, 0.1103, 0.5971], ["O", 0.8816, 0.1036, 0.5823], ["Mg", 0.561, 0.9411, 0.8216]]}, "structure_after_r2scan": {"lattice_angstrom": [[10.88, 0.0, 0.0], [0.0, 10.88, 0.0], [0.0, 0.0, 30.814]], "sites_fractional": [["Si", 0.9749, 0.9825, 0.4456], ["Si", 0.2598, 0.2766, 0.4374], ["Si", 0.9711, 0.4897, 0.4337], ["Si", 0.2631, 0.7791, 0.4448], ["Si", 0.483, 0.9791, 0.443], ["Si", 0.7688, 0.2737, 0.4469], ["Si", 0.4754, 0.4763, 0.4365], ["Si", 0.7571, 0.7844, 0.447], ["Si", 0.1206, 0.3821, 0.3925], ["Si", 0.3734, 0.1254, 0.4005], ["Si", 0.1202, 0.8795, 0.3999], ["Si", 0.3679, 0.6304, 0.3997], ["Si", 0.6252, 0.3692, 0.3982], ["Si", 0.8706, 0.1273, 0.4017], ["Si", 0.6235, 0.8802, 0.3972], ["Si", 0.8591, 0.6379, 0.399], ["Si", 0.9965, 0.245, 0.3534], ["Si", 0.2475, 0.0011, 0.3545], ["Si", 0.9985, 0.7512, 0.3545], ["Si", 0.252, 0.5055, 0.3519], ["Si", 0.4991, 0.2468, 0.3538], ["Si", 0.7513, 0.0036, 0.3538], ["Si", 0.5, 0.7487, 0.3541], ["Si", 0.7464, 0.5011, 0.3539], ["Si", 0.125, 0.125, 0.3089], ["Si", 0.375, 0.375, 0.3089], ["Si", 0.125, 0.625, 0.3089], ["Si", 0.375, 0.875, 0.3089], ["Si", 0.625, 0.125, 0.3089], ["Si", 0.875, 0.375, 0.3089], ["Si", 0.625, 0.625, 0.3089], ["Si", 0.875, 0.875, 0.3089], ["Si", 0.0, 0.0, 0.2648], ["Si", 0.25, 0.25, 0.2648], ["Si", 0.0, 0.5, 0.2648], ["Si", 0.25, 0.75, 0.2648], ["Si", 0.5, 0.0, 0.2648], ["Si", 0.75, 0.25, 0.2648], ["Si", 0.5, 0.5, 0.2648], ["Si", 0.75, 0.75, 0.2648], ["Si", 0.125, 0.375, 0.2207], ["Si", 0.375, 0.125, 0.2207], ["Si", 0.125, 0.875, 0.2207], ["Si", 0.375, 0.625, 0.2207], ["Si", 0.625, 0.375, 0.2207], ["Si", 0.875, 0.125, 0.2207], ["Si", 0.625, 0.875, 0.2207], ["Si", 0.875, 0.625, 0.2207], ["Si", 0.0, 0.25, 0.1765], ["Si", 0.25, 0.0, 0.1765], ["Si", 0.0, 0.75, 0.1765], ["Si", 0.25, 0.5, 0.1765], ["Si", 0.5, 0.25, 0.1765], ["Si", 0.75, 0.0, 0.1765], ["Si", 0.5, 0.75, 0.1765], ["Si", 0.75, 0.5, 0.1765], ["Si", 0.125, 0.125, 0.1324], ["Si", 0.375, 0.375, 0.1324], ["Si", 0.125, 0.625, 0.1324], ["Si", 0.375, 0.875, 0.1324], ["Si", 0.625, 0.125, 0.1324], ["Si", 0.875, 0.375, 0.1324], ["Si", 0.625, 0.625, 0.1324], ["Si", 0.875, 0.875, 0.1324], ["Si", 0.0052, 0.9893, 0.0879], ["Si", 0.2474, 0.2545, 0.0891], ["Si", 0.9993, 0.499, 0.0867], ["Si", 0.2541, 0.7458, 0.086], ["Si", 0.502, 0.9943, 0.0884], ["Si", 0.7563, 0.2495, 0.089], ["Si", 0.5066, 0.4946, 0.0866], ["Si", 0.7507, 0.7521, 0.0867], ["Si", 0.1169, 0.3668, 0.0414], ["Si", 0.3815, 0.1327, 0.0494], ["Si", 0.131, 0.8696, 0.0392], ["Si", 0.3762, 0.6127, 0.0413], ["Si", 0.647, 0.3795, 0.0419], ["Si", 0.8749, 0.1139, 0.0474], ["Si", 0.6199, 0.8678, 0.0401], ["Si", 0.8824, 0.6334, 0.042], ["Si", 0.0165, 0.207, 0.001], ["Si", 0.2442, 0.0289, 0.0057], ["Si", 0.0255, 0.7229, 0.9923], ["Si", 0.2269, 0.5061, 0.9986], ["Si", 0.5297, 0.2328, 0.0068], ["Si", 0.7269, 0.0215, 0.0021], ["Si", 0.5229, 0.711, 0.9966], ["Si", 0.7527, 0.5294, 0.9946], ["Mg", 0.9986, 0.1877, 0.7711], ["O", 0.493, 0.7623, 0.5476], ["O", 0.7005, 0.638, 0.883], ["O", 0.4702, 0.7442, 0.9475], ["Mg", 0.8173, 0.1065, 0.7097], ["Hf", 0.8586, 0.0912, 0.909], ["Hf", 0.1803, 0.1278, 0.8624], ["O", 0.5254, 0.5117, 0.4844], ["O", 0.9489, 0.6042, 0.7571], ["Hf", 0.8657, 0.9503, 0.6138], ["O", 0.4974, 0.5225, 0.5724], ["O", 0.8506, 0.0819, 0.7751], ["O", 0.0084, 0.108, 0.7096], ["O", 0.4984, 0.002, 0.5932], ["O", 0.0261, 0.0351, 0.4919], ["O", 0.2056, 0.751, 0.4911], ["O", 0.7341, 0.8774, 0.5795], ["Hf", 0.3888, 0.0904, 0.7548], ["Mg", 0.5794, 0.9389, 0.6536], ["Hf", 0.6704, 0.2098, 0.8384], ["O", 0.9442, 0.2251, 0.9549], ["O", 0.6726, 0.5353, 0.748], ["O", 0.2196, 0.0462, 0.6434], ["O", 0.2589, 0.7765, 0.5907], ["O", 0.6972, 0.842, 0.7989], ["O", 0.274, 0.2477, 0.8937], ["O", 0.2679, 0.461, 0.9497], ["O", 0.5429, 0.2925, 0.8731], ["O", 0.437, 0.4234, 0.7619], ["Hf", 0.4116, 0.3525, 0.9097], ["O", 0.2298, 0.9661, 0.7413], ["O", 0.2403, 0.7326, 0.7797], ["O", 0.24, 0.5142, 0.7292], ["O", 0.9712, 0.8542, 0.6624], ["Mg", 0.9019, 0.3675, 0.9214], ["O", 0.3859, 0.2778, 0.6429], ["O", 0.4206, 0.9121, 0.7822], ["O", 0.0427, 0.931, 0.5805], ["O", 0.8279, 0.512, 0.9479], ["O", 0.2432, 0.0352, 0.5493], ["Hf", 0.3546, 0.8332, 0.7224], ["O", 0.2292, 0.7444, 0.9127], ["O", 0.963, 0.2954, 0.6541], ["O", 0.7134, 0.33, 0.6011], ["O", 0.7147, 0.7499, 0.7113], ["Mg", 0.1979, 0.611, 0.6733], ["O", 0.4938, 0.8542, 0.8733], ["O", 0.7583, 0.0385, 0.856], ["O", 0.6227, 0.1251, 0.9888], ["O", 0.0231, 0.5931, 0.676], ["Mg", 0.8045, 0.2486, 0.552], ["O", 0.034, 0.5338, 0.4794], ["O", 0.7296, 0.2385, 0.4953], ["O", 0.3669, 0.3761, 0.4558], ["Hf", 0.3456, 0.5763, 0.7814], ["O", 0.223, 0.7846, 0.6814], ["O", 0.5479, 0.0069, 0.49], ["O", 0.4003, 0.5365, 0.8897], ["O", 0.546, 0.4382, 0.6785], ["Hf", 0.1233, 0.1961, 0.6682], ["O", 0.3195, 0.5439, 0.6337], ["O", 0.246, 0.2146, 0.7222], ["Mg", 0.1875, 0.8557, 0.5399], ["O", 0.0511, 0.4541, 0.898], ["Mg", 0.245, 0.9129, 0.804], ["Hf", 0.8554, 0.9218, 0.8065], ["Hf", 0.8984, 0.7078, 0.702], ["Hf", 0.3489, 0.3588, 0.7041], ["O", 0.7464, 0.2799, 0.7036], ["O", 0.2189, 0.4957, 0.8304], ["O", 0.8015, 0.2546, 0.8872], ["Hf", 0.2657, 0.3811, 0.6049], ["Mg", 0.825, 0.4823, 0.7807], ["O", 0.8843, 0.5043, 0.8413], ["Mg", 0.5366, 0.3677, 0.6113], ["Mg", 0.6171, 0.7047, 0.7713], ["O", 0.134, 0.1191, 0.9881], ["O", 0.0672, 0.6658, 0.8589], ["O", 0.7511, 0.0088, 0.6607], ["O", 0.0612, 0.8981, 0.8205], ["O", 0.6877, 0.7537, 0.4928], ["O", 0.7913, 0.9888, 0.9558], ["O", 0.2329, 0.4561, 0.5457], ["Hf", 0.6077, 0.3559, 0.7413], ["Hf", 0.3592, 0.8729, 0.9174], ["O", 0.4562, 0.9715, 0.7], ["O", 0.4686, 0.2998, 0.9655], ["Mg", 0.0569, 0.7245, 0.79], ["Hf", 0.8068, 0.3752, 0.6531], ["Hf", 0.0695, 0.8455, 0.8842], ["O", 0.1615, 0.226, 0.5965], ["O", 0.7782, 0.5587, 0.6635], ["Hf", 0.6096, 0.6181, 0.6859], ["O", 0.4616, 0.674, 0.7319], ["O", 0.6328, 0.6149, 0.9827], ["Hf", 0.5874, 0.9113, 0.5433], ["O", 0.0268, 0.0312, 0.8955], ["O", 0.3773, 0.8764, 0.4529], ["Mg", 0.5896, 0.6282, 0.5227], ["O", 0.4833, 0.2258, 0.7239], ["O", 0.4953, 0.6447, 0.8169], ["O", 0.8697, 0.8797, 0.4584], ["O", 0.3246, 0.9882, 0.9631], ["Hf", 0.0469, 0.4165, 0.8303], ["O", 0.8798, 0.3785, 0.4504], ["O", 0.9916, 0.3698, 0.7687], ["O", 0.1258, 0.6117, 0.983], ["Mg", 0.0678, 0.9349, 0.7156], ["Hf", 0.204, 0.5646, 0.8959], ["Mg", 0.4134, 0.4147, 0.523], ["O", 0.9468, 0.8385, 0.751], ["Hf", 0.0984, 0.3907, 0.5099], ["Hf", 0.5298, 0.6702, 0.8785], ["O", 0.9815, 0.2881, 0.5396], ["Hf", 0.4075, 0.6782, 0.5992], ["O", 0.1811, 0.3766, 0.6663], ["O", 0.2424, 0.9466, 0.8728], ["O", 0.5225, 0.7427, 0.6448], ["Mg", 0.152, 0.8711, 0.6304], ["Mg", 0.057, 0.4742, 0.722], ["O", 0.1853, 0.25, 0.4829], ["O", 0.0489, 0.2332, 0.8354], ["Hf", 0.8793, 0.6341, 0.8897], ["O", 0.9802, 0.7496, 0.9413], ["O", 0.7154, 0.3318, 0.794], ["O", 0.3999, 0.2786, 0.566], ["O", 0.8852, 0.8099, 0.8661], ["Hf", 0.0586, 0.1041, 0.5506], ["O", 0.2698, 0.1098, 0.8086], ["O", 0.5469, 0.1155, 0.802], ["Hf", 0.3417, 0.1101, 0.5953], ["O", 0.8872, 0.1062, 0.5812], ["Mg", 0.5596, 0.9412, 0.8206]]}, "definitions": "The barrier for holes is the channel's valence edge less the insulator's, and that for electrons is the insulator's conduction edge less the channel's. By our own rule, the glass's valence edge passes over one filled level for every 20 anions, which in oxides usually puts it 0.2 to 0.7 eV under the highest, and with nitrogen can put it further. Its conduction edge passes over up to as many empty levels that are spread over fewer than ten atoms.", "run_times": ["r²SCAN and HSE06 on the channel's crystal in our DFT code (8 atoms): 26 s on 16 vCPUs (Intel Xeon).", "melt, quench and vibrations of the glass with PET-MAD, 6 runs (104 atoms): 1,534 to 2,556 s each on 4 vCPUs (AMD EPYC).", "r²SCAN relaxation of the glass in our DFT code, 6 runs (104 atoms): 89 to 651 s each on 16 vCPUs (AMD EPYC, Intel Xeon).", "levels of the glass in our DFT code, once with HSE06 and twice with dielectric-dependent PBE0, 6 runs (104 atoms): 507 to 1,567 s each on 16 vCPUs (AMD EPYC, Intel Xeon).", "melt and quench of the insulator on the channel with PET-MAD, 10 runs (221 atoms): 489 to 1,217 s each on 16 vCPUs (AMD EPYC, Intel Xeon).", "r²SCAN relaxation of the stack in our DFT code, 10 runs (221 atoms): 156 to 453 s each on 16 vCPUs (AMD EPYC, Intel Xeon)."]}